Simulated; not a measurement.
{"formula": "LuBiO3", "space_group": "Pnma", "property": "Seebeck coefficient against doping and temperature", "of": {"carriers": "electrons"}, "method": {"name": "Boltzmann equation at a constant relaxation time, on HSE06's bands with spin–orbit coupling, as our own script fitted them to its levels and r²SCAN's", "program": "The DFT code and BoltzTraP2 26.3.1", "known_error": "In our only tests with gaps over 1 eV in r²SCAN, on three oxides and TiCoSb, whose gaps reach 2.2 eV, it fell short of all 14 measured coefficients, typically by a third. Our checks add no k-points between the lines that a note describes, so a value can occasionally be off by several times what they show, above all where many bands cross near an edge, as in a supercell."}, "notes": ["Each mass is that of one parabolic band with as many electrons and the same conductivity or Seebeck coefficient.", "The values without an axis are for grains of all orientations side by side.", "While one sign of carrier conducts, the coefficient depends on how the relaxation time changes with energy, and not on its length. The second set of values has scattering in proportion to the density of states, which in doped crystals missed measurements by more, nearly always falling short, and sometimes had the wrong sign.", "The highest power factor is sought among the dopings of 10¹⁷ to 10²¹ per cm³ that give the coefficient the carriers' own sign, and leave the Fermi level within 0.5 eV of the gap.", "Doping only moves the Fermi level in the static crystal's bands, which is crude at 10²¹ per cm³. Phonon drag and polarons are left out, and whether the crystal can be so doped or so heated isn't calculated.", "The remaining notes are on the crystal's structure and ground state.", "With spin–orbit coupling a gap in r²SCAN is usually too narrow, so it needn't be nearer the real one than the gap without."], "values": {"net_doping_per_cm3": [1e+18, 1e+19, 1e+20, 1e+21], "seebeck_coefficient_microvolt_per_K": {"300 K": [-609, -414, -240, -94], "600 K": [-725, -527, -332, -148], "900 K": [-768, -570, -372, -178]}, "seebeck_coefficient_with_scattering_by_density_of_states_microvolt_per_K": {"300 K": [-469, -274, -105, -54], "600 K": [-618, -421, -233, -98], "900 K": [-698, -500, -306, -139]}, "seebeck_coefficient_by_axis_microvolt_per_K": {"a": {"300 K": [-595, -400, -227, -85], "600 K": [-710, -511, -316, -133], "900 K": [-751, -553, -355, -161]}, "b": {"300 K": [-624, -428, -251, -91], "600 K": [-720, -522, -326, -133], "900 K": [-753, -554, -356, -157]}, "c": {"300 K": [-622, -427, -252, -113], "600 K": [-757, -558, -363, -183], "900 K": [-805, -606, -409, -215]}}, "conductivity_over_relaxation_time_1e18_per_ohm_m_s": {"300 K": [0.021, 0.21, 1.9, 16], "600 K": [0.016, 0.16, 1.6, 14], "900 K": [0.013, 0.13, 1.3, 12]}, "conductivity_over_relaxation_time_by_axis_1e18_per_ohm_m_s": {"a": {"300 K": [0.031, 0.3, 2.7, 20], "600 K": [0.021, 0.2, 2.0, 16], "900 K": [0.016, 0.16, 1.6, 14]}, "b": {"300 K": [0.019, 0.18, 1.8, 15], "600 K": [0.015, 0.15, 1.4, 13], "900 K": [0.012, 0.12, 1.1, 10]}, "c": {"300 K": [0.014, 0.14, 1.3, 12], "600 K": [0.013, 0.13, 1.2, 12], "900 K": [0.012, 0.12, 1.2, 12]}}, "fermi_level_above_the_conduction_band_bottom_eV": {"300 K": [-0.1, -0.04, 0.02, 0.12], "600 K": [-0.29, -0.17, -0.05, 0.1], "900 K": [-0.5, -0.32, -0.14, 0.06]}, "conductivity_mass_in_electron_masses": {"300 K": [1.3, 1.3, 1.5, 1.8], "600 K": [1.8, 1.8, 1.8, 2.1], "900 K": [2.1, 2.1, 2.1, 2.4]}, "seebeck_mass_in_electron_masses": {"300 K": [2.5, 2.5, 2.9, 3.3], "600 K": [3.0, 3.0, 3.0, 3.0], "900 K": [2.8, 2.8, 2.8, 2.6]}, "highest_power_factor_over_relaxation_time_1e10_W_per_m_K2_s": {"300 K": 16, "600 K": 31, "900 K": 38}, "doping_at_that_power_factor_per_cm3": {"300 K": 5e+20, "600 K": 7e+20, "900 K": 1e+21}, "seebeck_coefficient_at_that_power_factor_microvolt_per_K": {"300 K": -139, "600 K": -171, "900 K": -181}, "gap_of_these_bands_eV": 3.53}, "structure": {"cell": {"a": 6.122, "b": 8.282, "c": 5.683}, "sites": [["Lu", "4a", 0, 0, 0], ["Bi", "4c", 0.0333, 0.25, 0.4878], ["O", "4c", 0.4538, 0.25, 0.639], ["O", "8d", 0.1828, 0.5635, 0.669]], "relaxed_in": "r²SCAN", "starting_structure": "a calculated one from the Open Quantum Materials Database"}, "ground_state": {"method": "r²SCAN", "program": "dft", "energy_above_hull_meV_per_atom": 36, "magnetic_order": "none"}, "notes_on_the_results": {"notes": ["The bands are r²SCAN's, corrected by a fit to HSE06's own levels at 50 k-points. Near the edges the fit misses a point that is left out of it by about 9 meV, on average.", "The bands have a gap of 3.53 eV, against a gap of 2.88 eV in r²SCAN with spin–orbit coupling.", "Within 0.3 eV of their bottom, the conduction bands have minima at Γ (one valley), at a point near k = (0, 0.5, 0.39) (2 valleys, 0.05 eV higher), at the zone-boundary point k = (0, 0.5, 0.5) (one valley, 0.08 eV higher) and at the zone-boundary point k = (0.5, 0, 0.5) (one valley, 0.19 eV higher). Here k is in the reciprocal axes of the conventional cell. Valleys with a barrier of under 15 meV between them count as one. Where two bands cross, the interpolation can make the crossing look like a valley.", "The sums count the calculated bands' states within 1.2 eV of the band edges, with BoltzTraP2's limit on the Fermi function's argument (fd._FD_XMAX) set to 60. For the second set, our script finds the mean squared velocity at each energy in bins of 0.005 meV, on up to eight randomly shifted k-meshes.", "BoltzTraP2 interpolated the bands from 351 k-points that symmetry leaves distinct, and misses further points near the edges by about 2 meV. The crystal's lattice planes lie up to 8.3 Å apart, so each k-point near a band edge was put on a line of 16 across the zone, at right angles to those planes. As a check, the sums were repeated with lines of half as many, and with a Fourier series that is smoother from one line to the next, each time with other random shifts. That changes the given tables of Seebeck coefficients and conductivities by 1% or less, with a coefficient's size taken as at least 86 μV/K and at most 500.", "The remaining notes are on the crystal's structure and ground state.", "Without spin–orbit coupling, a wide gap in r²SCAN of an oxide of Bi is typically within about 10% of the measured edge of absorption."]}, "run_times": {"this_property": ["r²SCAN+SOC single point with band energies, 5 runs (20 atoms, 36 k-points): from 17 s (bands at 8 k-points) to 51 s (bands at 63 k-points) on 16 vCPUs (AMD EPYC), summing to 2.9 min.", "Gaussian-process model of a hybrid's correction to the bands, 4 runs: 1 to 2 s each on 4 vCPUs (AMD EPYC), summing to 6 s.", "HSE06+SOC single point with band energies, 7 runs (20 atoms, 18 k-points, bands at 6 k-points, light settings): 61 to 74 s each on 32 vCPUs (AMD EPYC), summing to 7.7 min.", "r²SCAN+SOC single point with band energies, 4 runs (20 atoms, 36 k-points): from 36 s (bands at 56 k-points) to 1.7 min (bands at 57 k-points) on 16 vCPUs (Intel Xeon), summing to 3.8 min.", "BoltzTraP2, band interpolation and Boltzmann transport, 3 runs (20 atoms, 8 bands): from 11 s to 14 s (both of those: 351 irreducible k-points) on 4 vCPUs (AMD EPYC), summing to 38 s.", "BoltzTraP2, band interpolation and search for valleys (20 atoms, 8 bands, 132 irreducible k-points): 3 s on 4 vCPUs (AMD EPYC).", "Together these used 5.9 vCPU-hours."]}}